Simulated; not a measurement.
{"formula": "TiW2AlC2", "space_group": "P6_3/mmc", "property": "plasma frequency and Fermi velocity", "method": {"name": "r²SCAN", "program": "The DFT code and BoltzTraP2 26.3.1", "known_error": "In our tests on 28 metals, its plasma frequencies missed the measured ones by 13% in the median and were mostly too high, most of all in the magnets Fe and FeSn, at 1.7 and 2.6 times the measured."}, "notes": ["BoltzTraP2 interpolated the bands from 5400 irreducible k-points. The sums over the Fermi surface are at 300 K, without spin–orbit coupling. The plasma frequency is Drude's, unscreened. All electrons are taken to have one mean free path λ, which isn't calculated. Correlations that make electrons heavier are left out."], "values": {"plasma_frequency_eV": 3.66, "rms_fermi_velocity_1e5_m_per_s": 3.66, "resistivity_times_mean_free_path_1e-16_ohm_m2": 14.4, "lowest_plasma_frequency_eV": 2.75, "highest_plasma_frequency_eV": 4.04, "resistivity_times_mean_free_path_along_best_axis_1e-16_ohm_m2": 11.6, "resistivity_times_mean_free_path_along_worst_axis_1e-16_ohm_m2": 28.6}, "structure": {"cell": {"a": 2.978, "c": 18.852}, "sites": [["Ti", "2a", 0, 0, 0], ["W", "4f", "1/3", "2/3", 0.1337], ["Al", "2b", 0, 0, 0.25], ["C", "4f", "1/3", "2/3", 0.5681]], "relaxed_in": "r²SCAN", "starting_structure": "a calculated one from the Open Quantum Materials Database"}, "ground_state": {"method": "r²SCAN", "program": "dft", "energy_above_hull_meV_per_atom": 22, "magnetic_order": "none"}, "notes_on_the_results": {"notes": ["The plasma frequency is 4.04 eV in the ab plane and 2.75 along c, with a root mean square of 3.66. On their own k-mesh, these sums have 0.46 states per eV and atom at the Fermi level.", "The resistivity times λ is 11.6 × 10⁻¹⁶ Ω m² in the ab plane and 28.6 along c, with a harmonic mean of 14.4."]}, "run_times": {"this_property": ["r²SCAN single point with band energies (12 atoms, 507 k-points, bands at 60 k-points): 15 s on 4 vCPUs (AMD EPYC).", "r²SCAN single point with band energies, 14 runs (12 atoms, 507 k-points): from 8 s (bands at 320 k-points) to 28 s (bands at 1,350 k-points) on 16 vCPUs (AMD EPYC), summing to 4.1 min.", "BoltzTraP2, band interpolation and Boltzmann transport, 5 runs (12 atoms, 7 bands): from 3 s (60 irreducible k-points) to 38 s (2,046 irreducible k-points) on 4 vCPUs (Intel Xeon), summing to 58 s.", "BoltzTraP2, band interpolation and Boltzmann transport (12 atoms, 7 bands, 5,400 irreducible k-points): 4.1 min on 32 vCPUs (AMD EPYC).", "Together these used 3.4 vCPU-hours."]}}